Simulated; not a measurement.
{"material": "amorphous B₄₃N₂₇Si₁₆H₁₄ at 2.610 g/cm³", "family": "covalent amorphous films", "design": {"base": "B", "second": "Si", "second_percent": 16, "third": "N", "third_percent": 27, "fourth": "H", "fourth_percent": 14, "packing": 96}, "nominal_atomic_percent": {"B": 43.0, "H": 14.0, "N": 27.0, "Si": 16.0}, "method": "One cell of this glass, which learned potentials quenched from the melt and DFT then relaxed. One cell's values scatter about the glass's. Springs hindered gas molecules from forming while it was hot, and where there is Si they also hinder any O from bonding to C or H. The density is an input. So fast a quench leaves far more dangling bonds than a real film has, and the composition may really crystallise or unmix. VASP then calculated the cells in r²SCAN+rVV10 at one k-point, without spin. A cell counts as relaxed if no force is over 0.15 eV/Å. A learned potential proposes how the ions follow a strain or a field, and directions in which it slides are pinned. That can leave one cell's modulus a fifth too high. The moduli are Voigt's averages, an upper bound. Neighbours are counted within 0.4 Å of the sum of their covalent radii but not across four-membered rings, and their means are over the atoms other than hydrogen. The mean bond length averages each kind of bond's median, and leaves out bonds to hydrogen. The formation energy is from the elements' crystals and molecules, whose runs had their own cutoff and k-meshes, with no correction. The electrons' responses are plain r²SCAN's. The spectrum is of independent electrons on a finer mesh, with the empty bands raised by HSE06's shift. The index is at 633 nm, from ε∞ in a finite field, with that spectrum's dispersion. A defect's absorption can pull a cell's index below √ε∞.", "check_against_measurements": {"summary": "Against measurements on deposited films, at their measured densities, this method's mean error, and its root-mean-square error in a change, were: Young's modulus 15% high and 31% (9 cases, and 4 with no value); index 31% high and 76% (10 cases, and 7 with no value); dielectric constant κ 4% low and 23% (13 cases, and 1 with no value). Over amorphous materials of all sorts, they were 1% high and 2% for 50 bond lengths, and 1% high and 13% for 53 coordination numbers. The index did no better than predicting no change. No formation energy or thermal conductivity was compared.", "properties": {"Young's modulus": {"bar": "missed, with an error in a change of 31%, against a bar of 22% and 143% for predicting no change", "least_change_taken_as_resolved": "37%"}, "dielectric constant κ": {"bar": "missed, with an error in a change of 23%, against a bar of 15% and 40% for predicting no change", "least_change_taken_as_resolved": "27%"}, "mean bond length": {"bar": "missed, with an error in a change of 2.7% among films, against a bar of 2% and 22% for predicting no change", "least_change_taken_as_resolved": "4%"}, "mean coordination number": {"bar": "missed, with an error in a change of 13% (15% among films), against a bar of 10% and 69% for predicting no change", "least_change_taken_as_resolved": "17%"}}, "failed": {"refractive index": "an error in a change of 76%, against a bar of 3.5% and 18% for predicting no change"}}, "atoms_in_the_cell": {"B": 49, "H": 15, "N": 30, "Si": 18}, "density_g_per_cm3": 2.61, "youngs_modulus_gpa": 232.303, "mean_coordination": 4.155, "mean_bond_length_angstrom": 1.728, "formation_energy_ev_per_atom": -0.419, "pressure_gpa": 7.535, "bulk_modulus_gpa": 158.472, "shear_modulus_gpa": 92.5, "failures": [], "structure_from_the_learned_potential": {"cubic_cell_side_angstrom": 9.781, "positions_angstrom": {"B": [[4.567, 8.431, 0.533], [4.944, 5.953, 8.576], [1.36, 1.114, 1.601], [2.337, 6.616, 0.256], [5.742, 7.266, 1.236], [1.968, 9.023, 6.807], [7.622, 1.174, 8.231], [7.466, 1.962, 3.159], [8.844, 8.557, 8.124], [2.159, 7.291, 6.267], [5.345, 1.578, 2.157], [0.106, 1.47, 4.662], [3.157, 5.184, 0.874], [9.716, 0.849, 7.143], [8.025, 1.782, 5.676], [8.018, 3.453, 2.588], [3.637, 7.44, 8.947], [9.053, 8.824, 5.525], [4.621, 5.729, 1.784], [9.439, 4.158, 4.727], [3.473, 0.215, 6.823], [1.477, 9.409, 2.418], [4.311, 7.531, 2.009], [3.316, 5.62, 8.995], [7.351, 0.801, 0.956], [2.939, 6.517, 1.906], [8.732, 8.992, 2.218], [5.965, 5.921, 0.211], [4.619, 4.917, 3.364], [2.439, 7.309, 4.445], [3.396, 8.184, 7.333], [5.376, 7.405, 9.308], [6.41, 8.209, 8.391], [3.026, 7.981, 0.984], [1.856, 6.113, 3.164], [3.343, 2.14, 0.788], [2.36, 0.268, 5.287], [5.582, 1.876, 9.466], [5.792, 8.617, 4.878], [4.648, 4.874, 0.119], [5.657, 1.881, 4.588], [7.248, 4.783, 5.956], [5.902, 2.227, 6.992], [9.161, 4.357, 8.675], [2.101, 4.76, 4.096], [1.424, 8.495, 5.192], [2.383, 9.057, 3.869], [9.472, 0.176, 9.717], [1.549, 9.075, 8.415]], "H": [[3.716, 0.372, 5.568], [8.105, 3.504, 1.392], [7.405, 3.927, 6.76], [2.377, 9.015, 1.305], [5.278, 9.582, 4.316], [9.64, 1.17, 3.526], [2.605, 4.22, 1.224], [4.776, 9.571, 0.411], [2.269, 9.73, 9.075], [6.874, 4.066, 4.922], [4.916, 3.768, 0.064], [4.681, 5.884, 4.101], [8.413, 3.572, 9.19], [6.728, 7.667, 1.753], [0.738, 4.098, 1.341]], "N": [[0.827, 1.882, 7.405], [0.353, 8.569, 9.166], [3.431, 4.008, 4.061], [7.251, 1.759, 6.988], [1.864, 1.636, 4.827], [2.45, 2.055, 1.962], [0.344, 8.376, 2.242], [0.544, 1.335, 0.42], [8.671, 5.609, 8.201], [8.593, 5.402, 5.513], [4.746, 1.871, 0.893], [2.779, 2.318, 9.282], [6.709, 1.196, 2.154], [8.986, 4.457, 3.298], [7.693, 7.938, 8.82], [2.791, 3.477, 6.817], [1.315, 6.206, 6.888], [7.087, 1.625, 4.523], [6.897, 1.307, 9.469], [5.133, 2.297, 8.179], [8.845, 0.361, 8.265], [8.462, 9.702, 1.043], [8.968, 7.997, 6.738], [4.72, 1.742, 3.462], [9.262, 0.545, 5.756], [5.132, 2.468, 5.779], [1.135, 4.228, 4.945], [9.236, 2.744, 5.302], [9.079, 6.267, 1.043], [0.76, 4.063, 8.642]], "Si": [[1.123, 2.42, 9.021], [0.435, 7.419, 3.736], [0.577, 7.358, 0.641], [2.024, 4.924, 7.808], [4.159, 3.911, 5.754], [4.298, 7.148, 5.685], [7.843, 6.312, 9.556], [3.5, 2.021, 7.768], [0.23, 5.2, 2.137], [7.689, 8.496, 4.008], [5.386, 8.999, 6.824], [5.498, 5.529, 6.679], [6.48, 4.531, 3.332], [8.086, 6.133, 3.922], [1.276, 2.858, 6.003], [3.066, 2.277, 3.534], [4.169, 8.361, 3.679], [9.36, 6.335, 6.818]]}}, "structure_relaxed_by_dft": {"cubic_cell_side_angstrom": 9.781, "positions_angstrom": {"B": [[4.545, 8.459, 0.546], [4.895, 5.974, 8.579], [1.343, 1.11, 1.594], [2.347, 6.633, 0.344], [5.745, 7.325, 1.209], [1.969, 9.02, 6.804], [7.59, 1.142, 8.174], [7.406, 2.115, 3.072], [8.835, 8.52, 8.123], [2.149, 7.243, 6.299], [5.33, 1.575, 2.13], [9.521, 1.388, 4.699], [3.193, 5.201, 0.948], [9.704, 0.787, 7.104], [7.788, 2.148, 5.635], [8.035, 3.524, 2.445], [3.607, 7.475, 8.988], [9.095, 8.74, 5.517], [4.753, 5.791, 1.728], [9.4, 4.138, 4.734], [3.458, 0.18, 6.816], [1.499, 9.391, 2.427], [4.347, 7.592, 2.06], [3.281, 5.643, 9.037], [7.329, 0.803, 0.923], [2.968, 6.53, 1.984], [8.713, 8.984, 2.196], [5.958, 5.971, 0.192], [4.587, 4.833, 3.469], [2.523, 7.306, 4.441], [3.37, 8.179, 7.362], [5.35, 7.457, 9.276], [6.419, 8.245, 8.386], [3.029, 8.001, 1.078], [1.84, 6.132, 3.231], [3.319, 2.152, 0.771], [2.425, 0.255, 5.285], [5.566, 1.884, 9.448], [5.939, 8.775, 4.833], [4.628, 4.9, 0.095], [5.555, 1.938, 4.54], [7.227, 4.72, 6.051], [5.834, 2.195, 6.967], [9.151, 4.328, 8.672], [2.059, 4.744, 4.115], [1.482, 8.474, 5.203], [2.418, 9.026, 3.874], [9.446, 0.163, 9.706], [1.554, 9.038, 8.43]], "H": [[3.802, 0.297, 5.606], [8.344, 3.49, 1.285], [7.4, 4.027, 7.009], [2.364, 9.055, 1.299], [6.535, 9.779, 4.405], [9.553, 1.139, 3.529], [2.671, 4.224, 1.32], [4.745, 9.605, 0.447], [2.278, 9.694, 9.094], [6.811, 4.083, 5.125], [4.898, 3.793, 9.769], [4.705, 5.85, 4.094], [8.377, 3.519, 9.107], [6.749, 7.725, 1.704], [0.847, 4.079, 1.392]], "N": [[0.815, 1.838, 7.364], [0.351, 8.532, 9.167], [3.401, 4.007, 4.065], [7.192, 1.756, 6.935], [2.06, 1.643, 4.847], [2.423, 2.057, 1.942], [0.33, 8.383, 2.246], [0.531, 1.3, 0.401], [8.697, 5.608, 8.249], [8.566, 5.352, 5.536], [4.733, 1.899, 0.873], [2.755, 2.297, 9.264], [6.711, 1.224, 2.137], [8.944, 4.493, 3.295], [7.699, 7.928, 8.836], [2.751, 3.479, 6.845], [1.292, 6.157, 6.892], [6.986, 1.914, 4.457], [6.873, 1.291, 9.425], [5.099, 2.296, 8.163], [8.825, 0.334, 8.233], [8.431, 9.687, 1.024], [8.967, 7.949, 6.738], [4.675, 1.717, 3.419], [9.356, 0.397, 5.73], [5.029, 2.423, 5.777], [1.093, 4.158, 4.928], [9.145, 2.72, 5.291], [9.077, 6.248, 1.074], [0.743, 4.028, 8.664]], "Si": [[1.095, 2.38, 8.989], [0.387, 7.473, 3.783], [0.557, 7.36, 0.673], [2.01, 4.892, 7.838], [4.119, 3.891, 5.789], [4.161, 7.029, 5.785], [7.844, 6.32, 9.561], [3.473, 1.997, 7.76], [0.256, 5.18, 2.134], [7.734, 8.411, 3.963], [5.405, 8.934, 6.77], [5.489, 5.48, 6.722], [6.343, 4.652, 2.86], [8.006, 5.986, 3.916], [1.308, 2.765, 5.947], [3.047, 2.249, 3.525], [4.309, 8.443, 3.771], [9.339, 6.297, 6.836]]}}, "run_times": ["melt and quenches on learned NEPs in LAMMPS, and an anneal on PET-MAD-S 1.6, 6 runs (110 to 114 atoms): 5,798 to 7,456 s each on 4 vCPUs (AMD EPYC).", "r²SCAN+rVV10 relaxation in VASP, 6 runs (110 to 114 atoms): 341 to 642 s each on 16 vCPUs (AMD EPYC, Intel Xeon).", "r²SCAN response to a field in VASP, 4 runs (110 to 114 atoms): 340 to 782 s each on 16 vCPUs (AMD EPYC, Intel Xeon).", "r²SCAN+rVV10 force constants in VASP, 4 runs (110 to 114 atoms): 412 to 802 s each on 16 vCPUs (AMD EPYC).", "r²SCAN+rVV10 elastic constants in VASP, 6 runs (110 to 114 atoms): 509 to 1,185 s each on 16 vCPUs (AMD EPYC, Intel Xeon).", "HSE06 levels in VASP, 4 runs (110 to 114 atoms): 43 to 94 s each on 16 vCPUs (AMD EPYC, Intel Xeon).", "r²SCAN optical spectrum in VASP, 4 runs (110 to 114 atoms): 175 to 347 s each on 16 vCPUs (AMD EPYC, Intel Xeon)."]}